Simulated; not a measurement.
{"formula": "WS2", "space_group": "P6_3/mmc", "property": "lattice thermal conductivity", "of": {"temperature_K": 300}, "method": {"name": "the phonons' Boltzmann equation with three-phonon, four-phonon and isotope scattering, and wave-like tunnelling between branches, on forces from r²SCAN+rVV10", "program": "The DFT code, phono3py 4.13 and FourPhonon 1.3, with our own scripts for the force constants", "known_error": "In our test of r²SCAN+rVV10 near 300 K on 14 crystals of layers or chains, and none of molecules, it was typically a factor of 1.4 from the measured value, and mostly too high."}, "notes": ["The conductivity is a mean over directions, for the perfect lattice as it is at 0 K, whether or not that survives to this temperature.", "The force constants were fitted to the forces in 92 randomly displaced supercells, with Born charges found by perturbation theory with r²SCAN.", "Across weak bonds the value is the least sure: in three layered crystals, other random supercells moved it by 11 to 24%, and the ratio of the best direction to the worst by up to 37%.", "The strongest bonds set the cubic forces' share, which says little of a loosely held atom.", "The carriers' medians are weighted by the heat that each mode carries, and that of the free path needn't be the product of the other two. These medians follow whichever modes still carry the heat, so more scattering can raise them.", "The carriers' speed along a direction is only its part that way, and the figures that name no direction are of the mean.", "Branches are counted from the lowest at each wavevector.", "The phonons' mesh has 2,205 wavevectors, and a listed mode's share of the heat is that of all its equivalent wavevectors together. The modes nearest Γ also stand for the longer waves that the mesh misses, so their shares, and those of the lowest frequencies, depend on the mesh.", "The grains' walls are taken to scatter every phonon. The values by axis within one grain have the bulk crystal's tunnelling.", "Wavevectors q are in the reciprocal axes of the conventional cell.", "The values leave out spin–orbit coupling.", "The remaining notes are on the crystal's structure and ground state.", "A crystal with this formula and space group has been made, but this one began from another, predicted structure, and needn't have the same arrangement of atoms.", "The gap in r²SCAN+rVV10 is typically 20 to 30% too narrow, by our tests."], "caution": "Some of these results are doubtful; see the notes after them.", "structure": {"cell": {"a": 3.173, "c": 12.623}, "sites": [["W", "2b", 0, 0, 0.25], ["S", "4f", "1/3", "2/3", 0.1263]], "relaxed_in": "r²SCAN+rVV10", "starting_structure": "a calculated one from the Open Quantum Materials Database"}, "values": {"conductivity_W_per_m_K": 130, "conductivity_by_axis_W_per_m_K": {"a": 200, "b": 200, "c": 1.9}, "isotopically_pure_conductivity_W_per_m_K": 170, "conductivity_in_100_nm_grains_W_per_m_K": 31, "conductivity_by_axis_within_one_100_nm_grain_W_per_m_K": {"a": 47, "b": 47, "c": 0.81}, "frequency_below_which_heat_is_carried_in_100_nm_grains_cm-1": {"50%": 110, "90%": 155}, "percent_of_heat_by_the_lowest_three_branches_in_100_nm_grains": 50, "lattice_thermal_diffusivity_mm2_per_s": 69, "isochoric_heat_capacity_MJ_per_m3_K": 1.91, "heat_carriers": {"median_free_path_nm": 350, "median_speed_km_per_s": 3.0, "median_lifetime_ps": 64, "percent_of_heat_capacity_that_carries_half_the_heat": 6.8}, "heat_carriers_along_the_best_direction": {"median_speed_km_per_s": 2.5, "median_lifetime_ps": 64, "percent_of_heat_capacity_that_carries_half_the_heat": 4.3}, "heat_carriers_along_the_worst_direction": {"median_speed_km_per_s": 1.0, "median_lifetime_ps": 56, "percent_of_heat_capacity_that_carries_half_the_heat": 0.28}, "frequency_below_which_heat_is_carried_cm-1": {"50%": 104, "90%": 142}, "percent_of_heat_by_frequency_cm-1": {"0 to 40": 9, "40 to 60": 9, "60 to 80": 11, "80 to 100": 17, "100 to 120": 21, "120 to 140": 20, "140 to 160": 9, "over 160": 4}, "percent_of_heat_by_branch": {"1": 15, "2": 14, "3": 16, "4": 17, "5": 18, "6": 18, "7 to 18": 2}, "modes_that_carry_the_most_heat": [{"branch": 5, "at": "q = (2/21, 1/21, 1/5)", "equivalent_wavevectors": 24, "frequency_cm-1": 85, "speed_km_per_s": 4.8, "lifetime_ps": 80, "percent_of_heat": 1.1}, {"branch": 5, "at": "q = (2/21, 1/21, 2/5)", "equivalent_wavevectors": 24, "frequency_cm-1": 85, "speed_km_per_s": 4.8, "lifetime_ps": 82, "percent_of_heat": 1.1}, {"branch": 6, "at": "q = (2/21, 1/21, 2/5)", "equivalent_wavevectors": 24, "frequency_cm-1": 85, "speed_km_per_s": 4.7, "lifetime_ps": 80, "percent_of_heat": 1.1}, {"branch": 4, "at": "q = (1/21, 0, 1/5)", "equivalent_wavevectors": 12, "frequency_cm-1": 34, "speed_km_per_s": 5.6, "lifetime_ps": 110, "percent_of_heat": 1.0}, {"branch": 6, "at": "q = (2/21, 1/21, 1/5)", "equivalent_wavevectors": 24, "frequency_cm-1": 85, "speed_km_per_s": 4.7, "lifetime_ps": 75, "percent_of_heat": 1.0}, {"branch": 6, "at": "q = (1/7, 1/21, 2/5)", "equivalent_wavevectors": 24, "frequency_cm-1": 110, "speed_km_per_s": 4.1, "lifetime_ps": 83, "percent_of_heat": 0.7}, {"branch": 6, "at": "q = (1/7, 1/21, 1/5)", "equivalent_wavevectors": 24, "frequency_cm-1": 110, "speed_km_per_s": 4.1, "lifetime_ps": 81, "percent_of_heat": 0.7}, {"branch": 5, "at": "q = (1/7, 1/21, 2/5)", "equivalent_wavevectors": 24, "frequency_cm-1": 110, "speed_km_per_s": 4.0, "lifetime_ps": 83, "percent_of_heat": 0.7}], "heat_capacity_weighted_anharmonic_linewidth_percent_of_frequency": 0.15, "cubic_forces_at_classical_thermal_displacements_percent_of_harmonic": 12, "four_phonon_percent_of_heat_carrying_phonons_scattering": 5, "tunnelling_percent_of_conductivity": 0}, "measured": ["Measured: thermal conductivity 53 W/(m K) (bilayer).", "Measured: thermal conductivity 124 W/(m K) (in the basal plane, 295 K).", "Measured: thermal conductivity 1.7 W/(m K) (along c, 295 K).", "Measured: thermal conductivity 2.9 W/(m K) (along c, 295 K, frequency-domain thermoreflectance)."], "ground_state": {"method": "r²SCAN+rVV10", "program": "dft", "energy_above_hull_meV_per_atom": 6, "magnetic_order": "none"}, "notes_on_the_results": {"notes": ["The conductivity would be 11% higher without four-phonon scattering, and 44% lower in the relaxation-time approximation.", "By the fitted force constants, the lowest optical mode at Γ is 18 cm⁻¹, moving the atoms mostly perpendicular to c, with 75% of its kinetic energy on W and 25% on S; and the lowest mode of the waves that double the cell, at A, is 13 cm⁻¹, moving the atoms mostly perpendicular to c, with 74% of its kinetic energy on W and 26% on S. Under 40 cm⁻¹ the fit can be off by tens of cm⁻¹, and can hide a weak instability.", "A separate calculation of its harmonic spectrum, by frozen waves, found no imaginary mode at its own wavevectors.", "The remaining notes are on the crystal's structure and ground state.", "The crystal lies 6 meV per atom above another structure of this formula, a measured one (COD 9012191) in space group P6_3/mmc too but with its atoms arranged differently."]}, "run_times": {"this_property": ["Drawing of randomly displaced supercells: 1 s on 4 vCPUs (AMD EPYC).", "r²SCAN+rVV10 single point, 64 runs: from 6 s (30 atoms, 12 k-points) to 14 s (30 atoms, 24 k-points) on 16 vCPUs, summing to 9.6 min.", "r²SCAN+rVV10 single point, 32 runs: from 8 s (18 atoms, 24 k-points) to 25 s (24 atoms, 18 k-points) on 4 vCPUs, summing to 8.0 min.", "r²SCAN DFPT permittivity and Born charges with their ground state (6 atoms, 243 k-points, further k-points of its own for the field's response): 26 s on 4 vCPUs (AMD EPYC).", "phono3py and FourPhonon, phonon Boltzmann transport with three-phonon scattering and randomly sampled four-phonon processes, after a fit of force constants to given forces (6 atoms, 2,205 three-phonon q-points): 3.9 min on 16 vCPUs (Intel Xeon).", "Together these used 4.2 vCPU-hours."]}}